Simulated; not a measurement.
{"formula": "Ni2PdSe6", "space_group": "C2/m", "property": "plasma frequency and Fermi velocity", "method": {"name": "r²SCAN+rVV10", "program": "The DFT code and BoltzTraP2 26.3.1", "known_error": "In our tests on 28 metals, its plasma frequencies missed the measured ones by 13% in the median and were mostly too high, most of all in the magnets Fe and FeSn, at 1.7 and 2.6 times the measured."}, "notes": ["BoltzTraP2 interpolated the bands from 2492 irreducible k-points. The sums over the Fermi surface are at 300 K, without spin–orbit coupling. The plasma frequency is Drude's, unscreened. All electrons are taken to have one mean free path λ, which isn't calculated. Correlations that make electrons heavier are left out."], "caution": "The crystal's structure or ground state is in some doubt; see the notes after the results.", "structure": {"cell": {"a": 11.696, "b": 3.604, "c": 8.019, "beta": 95.87}, "sites": [["Ni", "4i", 0.3306, 0, 0.6622], ["Pd", "2a", 0, 0, 0], ["Se", "4i", 0.0324, 0, 0.3154], ["Se", "4i", 0.305, 0, 0.3649], ["Se", "4i", 0.3512, 0, -0.0376]], "relaxed_in": "r²SCAN+rVV10", "starting_structure": "a calculated one from the Alexandria database"}, "values": {"plasma_frequency_eV": 3.92, "rms_fermi_velocity_1e5_m_per_s": 5.14, "resistivity_times_mean_free_path_1e-16_ohm_m2": 17.6, "lowest_plasma_frequency_eV": 3.66, "highest_plasma_frequency_eV": 4.13, "resistivity_times_mean_free_path_along_best_axis_1e-16_ohm_m2": 16.5, "resistivity_times_mean_free_path_along_worst_axis_1e-16_ohm_m2": 19.5}, "ground_state": {"method": "r²SCAN+rVV10", "program": "dft", "energy_above_hull_meV_per_atom": 11, "magnetic_order": "none"}, "notes_on_the_results": {"notes": ["The plasma frequency is 4.13 eV along b, 3.96 at 4° from a and 3.66 at 4° from the normal to the ab plane, with a root mean square of 3.92. On their own k-mesh, these sums have 0.42 states per eV and atom at the Fermi level.", "The resistivity times λ is 16.5 × 10⁻¹⁶ Ω m² along b, 17.0 at 14° from a and 19.5 at 14° from the normal to the ab plane, with a harmonic mean of 17.6.", "The remaining notes are on the crystal's structure and ground state.", "The crystal's relaxation moved far from the starting structure."]}, "run_times": {"this_property": ["r²SCAN+rVV10 single point with band energies, 8 runs (9 atoms, 288 k-points): from 12 s (bands at 124 k-points) to 34 s (bands at 1,246 k-points) on 16 vCPUs (AMD EPYC), summing to 3.1 min.", "BoltzTraP2, band interpolation and Boltzmann transport, 4 runs (9 atoms, 8 bands): from 7 s (124 irreducible k-points) to 32 s (2,492 irreducible k-points) on 4 vCPUs (AMD EPYC), summing to 56 s.", "Together these used 54 vCPU-minutes."]}}